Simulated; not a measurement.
{"formula": "Ba4AgZn3", "space_group": "Pmm2", "property": "surface energy and work function", "of": {"face": "(1 0 0)", "terminations": ["Ba2Zn2, with Ba2AgZn at 2.56 Å beneath it as cut", "Ba2AgZn, with Ba2Zn2 at 2.56 Å beneath it as cut"]}, "method": {"name": "r²SCAN on a slab", "program": "dft", "known_error": "In our r²SCAN tests, work functions were 0.2 eV too low on average and up to 0.7 (37 faces of 16 crystals), and five elements' mean surface energies within 21% of measurement; compounds' are untested."}, "notes": ["The surface stress is rough: in our test on one face of a metal, it went from 0.8 to 1.9 N/m with the mesh and the thickness.", "The slab's two sides differ, so its energy and stress are their means, and any pair of numbers is in the order of the terminations.", "The slab is bare and stoichiometric. A learned potential (PET-OMat) chose its cut and starting positions, from which r²SCAN relaxed it, with its middle held. A reconstruction may have been missed, and no other thickness was tried."], "caution": "Some of these results are doubtful; see the notes after them.", "values": {"mean_surface_energy_J_per_m2": 0.53, "work_function_eV": [2.68, 2.6], "mean_tensile_surface_stress_averaged_over_directions_N_per_m": 0.1, "outer_atoms_move_out_from_slab_middle_A": [{"Ba": -0.05, "Zn": -0.26}, {"Ba": 0.02, "Ag": -0.41, "Zn": -0.38}]}, "structure": {"cell": {"a": 5.115, "b": 4.745, "c": 11.698}, "sites": [["Ba", "1a", 0, 0, 0], ["Ba", "1b", 0, 0.5, 0.287], ["Ba", "1c", 0.5, 0, 0.4949], ["Ba", "1d", 0.5, 0.5, 0.7912], ["Ag", "1a", 0, 0, 0.6966], ["Zn", "1b", 0, 0.5, 0.5898], ["Zn", "1c", 0.5, 0, 0.1877], ["Zn", "1d", 0.5, 0.5, 0.0975]], "relaxed_in": "r²SCAN", "starting_structure": "a calculated one from the Alexandria database", "slab": {"atoms": 24, "thickness_A": 15.3, "surface_cell": {"a": 4.75, "b": 11.7, "gamma": 90.0}}}, "ground_state": {"method": "r²SCAN", "program": "dft", "energy_above_hull_meV_per_atom": 21, "magnetic_order": "none"}, "notes_on_the_results": {"notes": ["Those differ slightly, which adds to the error of any difference between the runs, and can by itself fail a check.", "The cut breaks 16.2 Ba–Zn (3.37 to 3.68 Å), 7.2 Ba–Ba (4.25 to 4.26 Å) and 5.4 Ba–Ag (3.48 to 3.66 Å) bonds per nm², for the two new faces together."]}, "run_times": {"this_property": ["The learned potential PET-OMat, first guess at the structure, which DFT may not use (8 atoms): 8 s on 4 vCPUs (AMD EPYC).", "The learned potential PET-OMat, screening and relaxations of candidate slabs, 3 runs (at most 112 atoms): from 24 s (1 face) to 3.5 min (12 faces) on 16 vCPUs (AMD EPYC), summing to 4.3 min.", "r²SCAN relaxation in a fixed cell, 2 runs (8 atoms, 64 k-points, cell with vacuum, 4 steps): 51 to 68 s each on 16 vCPUs (Intel Xeon).", "r²SCAN single point, 2 runs (8 atoms, 132 k-points, cell with vacuum): 50 to 51 s each on 4 vCPUs (Intel Xeon).", "r²SCAN single point, 5 runs: from 12 s (8 atoms, 792 k-points) to 82 s (24 atoms, 55 k-points, cell with vacuum) on 16 vCPUs, summing to 3.6 min.", "r²SCAN relaxation in a fixed cell, 2 runs (24 atoms, 32 k-points, cell with vacuum): 51 s (4 steps) and 1.8 min (5 steps) on 16 vCPUs.", "Together these used 3.5 vCPU-hours.", "These runs were for 4 cuts of its faces together."]}}